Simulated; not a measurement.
{"formula": "Hf3ZrZn2", "space_group": "P4/mmm", "property": "relaxed structure and formation energy", "method": {"name": "r²SCAN", "program": "dft", "known_error": "On alloys and other crystals with few anions or none in our tests, it missed measured formation enthalpies by 0.05 eV per atom and volumes by 1.5% on average. Its competing phases and elements may have used any of our builds. Put on one zero, their energies agreed within 0.13 meV per atom in nine of ten, but about one magnetic run in fifty ended in another state."}, "notes": ["A learned potential took the relaxation's first steps, and DFT finished it. No distortion of lower symmetry was looked for, except any that an order of spins or orbitals brings, so the crystal may be unstable against one.", "The values with spin–orbit coupling rest on a further run, with no atom moved. All the others leave it out.", "The hull is built from a list of measured and predicted phases of these elements, in the same method. Most of those were relaxed by a learned potential and then loosely by DFT, which in a few left the potential's cell as it was.", "In our tests the cohesive energies of 22 transition metals missed by 0.4 eV per atom on average, and a compound carries its elements' errors in proportion.", "The states at the Fermi level are averaged over about 0.1 eV.", "A label such as Hf1 counts that element's sites, in the structure's order.", "The formation energy is relative to hcp Hf, ω-Zr (lower in r²SCAN than its usual form) and hcp Zn.", "Our list of phases has no other structure of this formula, so none was compared."], "values": {"formation_energy_eV_per_atom": -0.15, "energy_above_hull_meV_per_atom": 59, "cohesive_energy_eV_per_atom": 4.77, "band_gap_eV": 0.0, "states_at_fermi_level_per_eV_per_atom": 0.65, "unenhanced_sommerfeld_coefficient_mJ_per_K2_per_mol_of_atoms": 1.54, "density_g_per_cm3": 10.75, "volume_Å3_per_atom": 19.51, "magnetic_order": "none", "formation_energy_with_spin_orbit_eV_per_atom": -0.151, "band_gap_with_spin_orbit_eV": 0.0, "states_at_fermi_level_with_spin_orbit_per_eV_per_atom": 0.7, "dimensions_of_bonding": 3, "is_polar": false, "nearest_neighbours_Å": {"Hf–Zn": 2.85, "Hf–Zr": 3.14}, "neighbours": {"Hf1": "8 Zn at 2.85 Å and 6 Hf (4 at 3.24 and 2 at 3.43 Å)", "Hf2": "4 Zn at 2.87 Å, 4 Zr at 3.14 Å and 5 Hf (4 at 3.24 and 1 at 3.43 Å)", "Zr": "8 Hf at 3.14 Å and 4 Zr at 3.24 Å [cuboctahedron]", "Zn": "8 Hf (4 at 2.85 and 4 at 2.87 Å) and 4 Zn at 3.24 Å"}, "shortest_distances_of_other_pairs_Å": {"Zr–Zn": 3.89}, "lowest_mixture_of_other_formulas": [{"formula": "Hf2Zn", "space_group": "I4/mmm", "share_of_atoms": 0.7, "formation_energy_eV_per_atom": -0.202, "structure_is_from": "the Materials Project"}, {"formula": "ZrZn", "space_group": "Pm-3m", "share_of_atoms": 0.2, "formation_energy_eV_per_atom": -0.322, "structure_is_from": "the Materials Project"}, {"formula": "HfZr2", "space_group": "P6/mmm", "share_of_atoms": 0.1, "formation_energy_eV_per_atom": -0.03, "structure_is_from": "OQMD"}], "energy_above_that_mixture_meV_per_atom": 59}, "structure": {"cell": {"a": 3.235, "c": 11.183}, "sites": [["Hf", "1a", 0, 0, 0], ["Hf", "2g", 0, 0, 0.3071], ["Zr", "1d", 0.5, 0.5, 0.5], ["Zn", "2h", 0.5, 0.5, 0.1518]], "relaxed_in": "r²SCAN", "before_relaxation": {"source": "a calculated one from the Alexandria database", "space_group": "P4/mmm", "cell": {"a": 3.257, "c": 11.181}, "sites": [["Hf", "1a", 0, 0, 0], ["Hf", "2g", 0, 0, 0.3086], ["Zr", "1d", 0.5, 0.5, 0.5], ["Zn", "2h", 0.5, 0.5, 0.1526]]}}, "notes_on_the_results": {"notes": ["No lower state came from starting with parallel or opposed spins."]}, "run_times": {"relaxation_and_ground_state": ["The learned potential PET-MAD, first guess at the structure, which DFT may not use (6 atoms): 10 s on 4 vCPUs (AMD EPYC).", "r²SCAN single point, 12 runs: from 8 s (6 atoms, 256 k-points, light settings) to 32 s (12 atoms, 128 k-points, spin-polarised, light settings) on 4 vCPUs (AMD EPYC), summing to 3.6 min.", "r²SCAN relaxation (6 atoms, 324 k-points, 6 steps): 22 s on 4 vCPUs (AMD EPYC).", "r²SCAN relaxation (6 atoms, 726 k-points, 4 steps): 12 s on 16 vCPUs (AMD EPYC).", "r²SCAN single point with band energies (6 atoms, 392 k-points, bands at 198 k-points): 25 s on 4 vCPUs (AMD EPYC).", "r²SCAN single point with density of states (6 atoms, 243 k-points, 1,944-point k-mesh for the density of states): 16 s on 4 vCPUs (AMD EPYC).", "r²SCAN+SOC single point with density of states (6 atoms, 243 k-points, 1,944-point k-mesh for the density of states): 18 s on 16 vCPUs (AMD EPYC).", "Together these used 27 vCPU-minutes."]}}